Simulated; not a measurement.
{"formula": "K3Fe2O4", "space_group": "Fdd2", "property": "refractive index and optical absorption", "method": {"name": "r²SCAN+U by independent particles, moved to HSE06's gap, without excitons, local fields, phonons or spin–orbit coupling", "program": "dft", "known_error": "We have no test on magnets, and in our tests on 54 other crystals with direct gaps over 1.2 eV, it missed the refractive index measured below the gap by 3% on average."}, "notes": ["In a magnet one shift for all transitions is crude, and those within an ion's own shell, which colour many such crystals, are missing.", "The onsets share the error of HSE06's gap. In our tests on 44 magnetic insulators of 3d metals, HSE06 missed the measured gap, mostly an edge of absorption, by 0.7 eV on average, and was usually too wide.", "The remaining notes are on the crystal's structure and ground state.", "In our tests on oxides, the gap in r²SCAN with a U missed measured ones by 0.5 eV on average, and was about as often too wide as too narrow.", "r²SCAN+U can choose the wrong magnetic order, or give one to a crystal that really has none.", "With a U, an order of the d orbitals can distort a crystal far more than it really does."], "caution": "The crystal's structure or ground state is in some doubt; see the notes after the results.", "values": {"refractive_index_at_long_wavelengths": 1.85, "electronic_permittivity": 3.43, "refractive_index_at_589_nm": 1.92, "refractive_index_at_589_nm_by_polarisation": {"along a": 1.93, "along b": 1.92, "along c": 1.91}, "birefringence_at_long_wavelengths": 0.015, "birefringence_at_589_nm": 0.015, "abbe_number": null, "onset_of_direct_absorption_at_1_per_μm_eV": 3.49, "onset_above_band_gap_eV": 1.14, "onset_of_direct_absorption_at_10_per_μm_eV": 3.93, "direct_absorption_at_589_nm_per_μm": 0, "efficiency_of_an_ideal_solar_cell_0.5_μm_thick_by_direct_absorption_percent": 1.7}, "structure": {"cell": {"a": 5.985, "b": 11.438, "c": 16.758}, "sites": [["K", "8a", 0, 0, 0], ["K", "8a", 0, 0, 0.218], ["K", "8a", 0, 0, 0.606], ["Fe", "8a", 0, 0, 0.414], ["Fe", "8a", 0, 0, 0.8001], ["O", "16b", 0.0159, 0.1825, 0.1121], ["O", "16b", 0.1201, 0.1188, 0.7343]], "relaxed_in": "r²SCAN+U (U = 2.5 eV on Fe)", "starting_structure": "a measured one from the Crystallography Open Database"}, "ground_state": {"method": "r²SCAN+U", "program": "dft", "energy_above_hull_meV_per_atom": 36, "magnetic_order": "ferrimagnetic"}, "notes_on_the_results": {"notes": ["Every transition is moved up by 0.57 eV, which makes the least direct gap 2.36 eV, as in HSE06. That is also its band gap, to within 0.02 eV.", "The transition across r²SCAN+U's least direct gap, at Γ, is weak: its Kane energy 2|p|²/m is 0.02 eV, as a mean over polarisations (0.00 along a, 0.00 along b and 0.05 along c). That is summed over the 2 transitions within about 0.03 eV of the lowest. The first transition at that point whose mean Kane energy is 1 eV or more lies 1.71 eV higher.", "Direct absorption that is under 1 per μm, but can still matter in a thick piece, begins at the least direct gap of 2.36 eV.", "Some polarisation reaches 1 per μm at 3.41 eV, and at 3.83 eV all of them do, a spread of 0.42 eV. By axis, it is first reached at 3.83 eV along a, 3.83 eV along b and 3.41 eV along c.", "Up to 9 eV, the mean ε₂, smoothed, has a peak of 3.3 at 4.7 eV.", "The mean index rises by 0.0586 from 656 to 486 nm, for an Abbe number of 15.7, which doesn't count, since the crystal absorbs at or near those wavelengths.", "Sunlight (AM1.5G) offers 8.2 mA/cm² above the band gap of 2.35 eV, of which a film 500 nm thick on a mirror, with no reflection at its front, absorbs 0.9. With only the radiative loss of a perfect absorber with that gap, a film's efficiency would be 1.7%.", "The remaining notes are on the crystal's structure and ground state.", "The crystal's relaxation began in space group Fddd with 18 atoms in the primitive cell, and didn't keep that symmetry.", "The lowest calculated mixture of competing phases rests on the fitted energy of Fe, with which that metal's compounds are usually off by 0.1 eV for each of its atoms, and seldom by over 0.3. Alloys and other metal-rich compounds of Fe are left out in r²SCAN+U, and one of them might lower the mixture."]}, "run_times": {"this_property": ["HSE06 single point with band energies (18 atoms, 24 k-points, bands at 1 k-point, spin-polarised): 87 s on 16 vCPUs (AMD EPYC).", "r²SCAN+U single point with independent-particle optics, 2 runs (18 atoms, 160 k-points, spin-polarised): 87 s (1 k-point for the optics, 47 empty bands) and 12 min (80 empty bands) on 16 vCPUs (AMD EPYC).", "Together these used 4.0 vCPU-hours."]}}